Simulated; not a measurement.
{"formula": "Ba2Fe2N3", "space_group": "Cmce", "property": "surface energy and work function", "of": {"face": "(0 1 0)", "termination": "half a plane of N, with Ba at 1.22 Å beneath it as cut"}, "method": {"name": "r²SCAN on a slab", "program": "dft", "known_error": "In our r²SCAN tests on four faces of Fe and Ni, work functions were 0.25 to 1.0 eV too low, and Fe's mean surface energy matched measurement; other magnets' are untested."}, "notes": ["The slab was started in the crystal's magnetic order, and no other was tried at the face.", "The surface stress is rough: in our test on one face of a metal, it went from 0.8 to 1.9 N/m with the mesh and the thickness.", "The moments are sizes, for each element's outermost atoms, however deep those lie. Each is within a sphere whose radius is about 0.4 of its atom's shortest bond, so a change in that bond at the face changes the value by that alone.", "The cut leaves half of one plane on each side, and a face that ends in a whole plane can have very different values.", "The cut breaks 8.1 Ba–N (2.85 Å) and 4.1 Fe–N (1.84 Å) bonds per nm², for the two new faces together.", "The slab is bare and stoichiometric. A learned potential (PET-OMat) chose its cut and starting positions, from which r²SCAN relaxed it. A reconstruction may have been missed, and no other thickness was tried.", "The remaining notes are on the crystal's structure and ground state.", "r²SCAN can give a metal moments that are too large, or that the real one lacks, and can choose the wrong order.", "r²SCAN puts the magnetic metals Cr, Fe and Co too low in energy beside many of their compounds, so this crystal's energy above the hull may be too high."], "caution": "The crystal's structure or ground state is in some doubt; see the notes after the results.", "structure": {"cell": {"a": 8.535, "b": 10.407, "c": 5.754}, "sites": [["Ba", "8e", 0.25, 0.1175, 0.25], ["Fe", "8f", 0, 0.1526, 0.8394], ["N", "4a", 0, 0, 0], ["N", "8f", 0, 0.2151, 0.5476]], "relaxed_in": "r²SCAN", "starting_structure": "a calculated one from the Alexandria database", "slab": {"atoms": 56, "thickness_A": 20.8, "surface_cell": {"a": 5.75, "b": 8.54, "gamma": 90.0}}}, "values": {"surface_energy_J_per_m2": 0.85, "work_function_eV": 2.65, "tensile_surface_stress_averaged_over_directions_N_per_m": 0.3, "outer_atoms_move_out_from_slab_middle_A": {"N": -0.31}, "moment_within_spheres_of_topmost_atoms_μB": {"Fe": {"least": 1.23, "greatest": 2.18}}, "their_moment_within_spheres_in_the_crystal_μB": {"Fe": 2.17}}, "ground_state": {"method": "r²SCAN", "program": "dft", "energy_above_hull_meV_per_atom": 3, "magnetic_order": "antiferromagnetic"}, "notes_on_the_results": {"notes": ["Another cut of this face gives 0.88 J/m², as the mean of its two sides.", "The remaining notes are on the crystal's structure and ground state.", "The crystal's relaxation moved far from the starting structure.", "The crystal's relaxation began in space group P2_1/c with 14 atoms in the primitive cell, and ended within 0.03 Å of the higher symmetry of space group Cmce.", "Without a U, r²SCAN may turn an insulating nitride with moments into a metal: in our tests HSE06 opened a gap of over 0.3 eV in 12 of 40 such metals."]}, "run_times": {"this_property": ["The learned potential PET-OMat, first guess at the structure, which DFT may not use (28 atoms): 12 s on 4 vCPUs (AMD EPYC).", "The learned potential PET-OMat, screening and relaxations of candidate slabs, 4 runs: from 1.7 min (at most 96 atoms, 1 face) to 8.9 min (at most 146 atoms, 6 faces) on 16 vCPUs (AMD EPYC), summing to 17 min.", "r²SCAN relaxation in a fixed cell, 5 runs (56 atoms, spin-polarised, cell with vacuum): from 6.3 min (21 k-points, 8 steps) to 18 min (35 k-points, 9 steps) on 16 vCPUs (Intel Xeon), summing to 49 min.", "r²SCAN single point, 8 runs (spin-polarised): from 97 s (28 atoms, 490 k-points) to 37 min (56 atoms, 70 k-points, cell with vacuum) on 16 vCPUs (Intel Xeon), summing to 73 min.", "Together these used 37 vCPU-hours.", "These runs were for 5 cuts of its faces together."]}}